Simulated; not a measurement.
{"formula": "ZnMnInS4", "space_group": "Imma", "property": "plasma frequency and Fermi velocity", "method": {"name": "r²SCAN", "program": "The DFT code and BoltzTraP2 26.3.1", "known_error": "In our tests on 28 metals, its plasma frequencies missed the measured ones by 13% in the median and were mostly too high, most of all in the magnets Fe and FeSn, at 1.7 and 2.6 times the measured."}, "notes": ["BoltzTraP2 interpolated the bands from 125 irreducible k-points. The sums over the Fermi surface are at 300 K, without spin–orbit coupling. The plasma frequency is Drude's, unscreened. All electrons are taken to have one mean free path λ, which isn't calculated. Correlations that make electrons heavier are left out.", "These are the figures of the magnetic order that is given, and can change much with that order.", "The remaining notes are on the crystal's structure and ground state.", "Without a U, r²SCAN can turn an insulating sulfide or selenide with moments into a metal, as r²SCAN did GaV₄S₈ in our tests, though most such metals had no gap in HSE06 either.", "r²SCAN can give a metal moments that are too large, or that the real one lacks, and can choose the wrong order."], "values": {"plasma_frequency_eV": 1.6, "rms_fermi_velocity_1e5_m_per_s": 3.6, "resistivity_times_mean_free_path_1e-16_ohm_m2": 71.6, "lowest_plasma_frequency_eV": 1.38, "highest_plasma_frequency_eV": 1.87, "resistivity_times_mean_free_path_along_best_axis_1e-16_ohm_m2": 56.3, "resistivity_times_mean_free_path_along_worst_axis_1e-16_ohm_m2": 88.0, "spin_polarisation_of_current_percent": 100}, "structure": {"cell": {"a": 7.364, "b": 7.462, "c": 10.196}, "sites": [["Zn", "4e", 0, 0.25, 0.626], ["Mn", "4c", 0.25, 0.25, 0.25], ["In", "4a", 0, 0, 0], ["S", "8h", 0, 0.0193, 0.2535], ["S", "8i", 0.2449, 0.25, 0.0135]], "relaxed_in": "r²SCAN", "starting_structure": "a calculated one from the Alexandria database"}, "ground_state": {"method": "r²SCAN", "program": "dft", "energy_above_hull_meV_per_atom": 51, "magnetic_order": "ferromagnetic"}, "notes_on_the_results": {"notes": ["The plasma frequency is 1.87 eV along a, 1.50 along c and 1.38 along b, with a root mean square of 1.60.", "The resistivity times λ is 56.3 × 10⁻¹⁶ Ω m² along a, 78.5 along c and 88.0 along b, with a harmonic mean of 71.6.", "The mean plasma frequency is 1.60 eV for the majority spin and 0.00 eV for the minority spin, which add in squares. In these sums the two spins have 0.15 and 0.00 states per eV and atom. With one relaxation time, the current's spin polarisation is 100%, in favour of the majority spin."]}, "run_times": {"this_property": ["r²SCAN single point with band energies, 3 runs (14 atoms, 384 k-points, spin-polarised): from 28 s (bands at 58 k-points) to 62 s (bands at 320 k-points) on 16 vCPUs (AMD EPYC), summing to 2.0 min.", "BoltzTraP2, band interpolation and Boltzmann transport, 2 runs (14 atoms, 4 bands): 3 s (58 irreducible k-points) and 3 s (125 irreducible k-points) on 4 vCPUs (Intel Xeon).", "Together these used 32 vCPU-minutes."]}}